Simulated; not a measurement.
{"formula": "C16H16CdO10S", "space_group": "C2", "property": "relaxed structure and formation energy", "method": {"name": "r²SCAN+rVV10", "program": "dft", "known_error": "On molecular and organic crystals with hydrogen in our tests, none with a Hubbard U, it put 14 formation energies 0.1 eV per atom below their measured enthalpies, and made volumes 5% too small, on average. Its competing phases and elements may have used one too. Put on one zero, their energies agreed within 0.13 meV per atom in nine of ten, but about one magnetic run in fifty ended in another state."}, "notes": ["The hull is built from a list of measured and predicted phases of these elements, in the same method. Most of those were relaxed by a learned potential and then loosely by DFT, which in a few left the potential's cell as it was.", "The formation energy leaves out zero-point energy, which matters with so much hydrogen.", "An organic compound can lie far above the hull and still keep, since its bonds change only over high barriers.", "The groups are judged by their atoms' distances, and leave out bonds to metals.", "A label such as H1 counts that element's sites, in the structure's order.", "Our list of phases has no other structure of this formula, so none was compared.", "The gap in r²SCAN+rVV10 is typically 20 to 30% too narrow, by our tests."], "structure": {"cell": {"a": 11.916, "b": 5.271, "c": 14.355, "beta": 111.28}, "sites": [["Cd", "2a", 0, -0.0322, 0], ["H", "4c", 0.0182, 0.5575, 0.8891], ["H", "4c", 0.0594, 0.593, 0.3642], ["H", "4c", 0.0604, 0.2828, 0.7586], ["H", "4c", 0.1528, 0.6731, 0.9273], ["H", "4c", 0.1275, 0.9809, 0.3099], ["H", "4c", 0.1662, 0.922, 0.7832], ["H", "4c", 0.2121, 0.106, 0.8942], ["H", "4c", 0.25, 0.791, 0.5644], ["C", "4c", 0.0355, 0.5706, 0.6484], ["C", "4c", 0.0887, 0.7137, 0.5942], ["C", "4c", 0.1034, 0.3941, 0.7177], ["C", "4c", 0.1676, 0.3091, 0.1079], ["C", "4c", 0.2101, 0.6825, 0.6085], ["C", "4c", 0.2248, 0.3619, 0.7315], ["C", "4c", 0.2218, 1.0086, 0.322], ["C", "4c", 0.2437, 0.0139, 0.8398], ["O", "4c", 0.0655, 0.2975, 0.1151], ["O", "4c", 0.0666, 0.7128, 0.9105], ["O", "4c", 0.0809, 0.0595, 0.4639], ["O", "4c", 0.2003, 0.1497, 0.057], ["O", "4c", 0.2013, 0.6906, 0.2043], ["S", "2b", 0, 0.922, 0.5]], "relaxed_in": "r²SCAN+rVV10", "before_relaxation": {"source": "a measured one from the Crystallography Open Database", "space_group": "C2", "cell": {"a": 11.927, "b": 5.399, "c": 14.819, "beta": 111.69}, "sites": [["Cd", "2a", 0, 0, 0], ["H", "4c", 0.0227, 0.6047, 0.8993], ["H", "4c", 0.0463, 0.5848, 0.3647], ["H", "4c", 0.0662, 0.3026, 0.751], ["H", "4c", 0.1352, 0.6983, 0.9183], ["H", "4c", 0.1433, 0.9656, 0.312], ["H", "4c", 0.1732, 0.9442, 0.7865], ["H", "4c", 0.2134, 0.1063, 0.8811], ["H", "4c", 0.245, 0.7497, 0.5728], ["C", "4c", 0.0347, 0.5601, 0.6457], ["C", "4c", 0.0877, 0.6925, 0.5921], ["C", "4c", 0.1016, 0.3914, 0.7148], ["C", "4c", 0.1683, 0.3215, 0.1097], ["C", "4c", 0.2089, 0.659, 0.6081], ["C", "4c", 0.2219, 0.3565, 0.7293], ["C", "4c", 0.2246, 0.9896, 0.323], ["C", "4c", 0.2421, 0.0203, 0.8363], ["O", "4c", 0.0658, 0.312, 0.1156], ["O", "4c", 0.0681, 0.7277, 0.924], ["O", "4c", 0.0809, 0.0303, 0.4661], ["O", "4c", 0.2004, 0.1711, 0.0598], ["O", "4c", 0.2033, 0.6906, 0.2066], ["S", "2b", 0, 0.8955, 0.5]]}}, "values": {"formation_energy_eV_per_atom": -0.496, "energy_above_hull_meV_per_atom": 216, "cohesive_energy_eV_per_atom": 4.9, "band_gap_eV": 3.82, "gap_is_direct": true, "least_direct_gap_eV": 3.82, "density_g_per_cm3": 2.03, "volume_Å3_per_atom": 9.55, "magnetic_order": "none", "covalent_groups_of_non_metals_per_formula_unit": {"H2O": 2, "C16H12O8S": 1}, "dimensions_of_bonding": 1, "is_polar": true, "nearest_neighbours_Å": {"H–O": 0.98, "H–C": 1.08, "C–O": 1.26, "C–C": 1.38, "O–S": 1.44, "Cd–O": 2.2}, "neighbours": {"Cd": "6 O (2 at 2.20, 2 at 2.33 and 2 at 2.42 Å)", "H1 and H4": "1 O at 0.98 to 0.99 Å, facing 1 O at 1.68 to 1.69 Å (O–H···O 164 to 170°)", "H2, H3, H5, H6, H7 and H8": "1 C at 1.08 to 1.10 Å", "C1, C3, C5 and C7": "1 H at 1.08 Å and 2 C at 1.38 to 1.40 Å (C–C–C 119 to 120°)", "C2": "2 C at 1.39 Å (121° apart) and 1 S at 1.76 Å", "C4": "2 O at 1.26 and 1.27 Å (122° apart) and 1 C at 1.51 Å", "C6": "1 O at 1.36 Å and 2 C at 1.40 Å", "C8": "2 H at 1.10 Å (108° apart), 1 O at 1.41 Å and 1 C at 1.51 Å (O–C–C 110°)", "O1 and O4": "1 C at 1.26 to 1.27 Å and 1 Cd at 2.33 to 2.42 Å (C–O–Cd 89 to 94°)", "O2": "2 H at 0.98 and 0.99 Å (110° apart) and 1 Cd at 2.20 Å", "O3": "1 S at 1.44 Å", "O5": "2 C at 1.36 and 1.41 Å (117° apart)", "S": "2 O at 1.44 Å (120° apart) and 2 C at 1.76 Å"}, "lowest_mixture_of_other_formulas": [{"formula": "H2O", "space_group": "R-3", "share_of_atoms": 0.545, "formation_energy_eV_per_atom": -1.067, "structure_is_from": "the Materials Project"}, {"formula": "C", "share_of_atoms": 0.341}, {"formula": "CO2", "space_group": "Pa-3", "share_of_atoms": 0.068, "formation_energy_eV_per_atom": -1.384, "structure_is_from": "the Materials Project"}, {"formula": "CdS", "space_group": "P6_3mc", "share_of_atoms": 0.045, "formation_energy_eV_per_atom": -0.786, "structure_is_from": "the Materials Project"}], "energy_above_that_mixture_meV_per_atom": 216}, "measured": ["Measured at 295 K: a = 11.927 Å, b = 5.399 Å, c = 14.819 Å and β = 111.69° (Ma, Acta Crystallographica E, 2012; COD 2233823). The relaxed volume is 5.2% smaller. In the measured cell, the relaxed fractional coordinates put every atom but H within 0.22 Å of its measured place, and every H within 0.31 Å. A measured place of H is often rough, above all where it was found with X-rays, which hardly see H and put it too near the atom that it is bonded to.", "Measured: volume 10.08 Å³/atom (295 K, diffraction)."], "notes_on_the_results": {"notes": ["DFT reaches this structure both by itself and after a learned potential has taken the relaxation's first steps. No distortion of lower symmetry was looked for, except any that an order of spins or orbitals brings, so the crystal may be unstable against one.", "Its volume ends 5% smaller than in the measured structure from which it began. The calculation leaves out thermal and zero-point expansion.", "The strongest bonds, judged by their lengths, form chains, and the shortest contact between those is H–O at 1.68 Å. Between atoms other than H it is O–O at 2.64 Å.", "The formation energy is relative to hcp Cd, H₂ molecules, graphite, O₂ molecules and orthorhombic S₈.", "No moments survive from a start with parallel spins.", "The band gap is direct, at a point near k = (0, 0.46, 0). Here k is in the reciprocal axes of the conventional cell."]}, "run_times": {"relaxation_and_ground_state": ["The learned potential PET-MAD, first guess at the structure, which DFT may not use (44 atoms): 30 s on 4 vCPUs (AMD EPYC).", "r²SCAN+rVV10 single point, 2 runs (44 atoms, 25 k-points, spin-polarised): 15 to 18 s each on 16 vCPUs (AMD EPYC).", "r²SCAN+rVV10 relaxation, 3 runs (44 atoms): from 18 s (15 k-points, 11 steps) to 31 s (25 k-points, 15 steps) on 16 vCPUs (AMD EPYC), summing to 72 s.", "r²SCAN+rVV10 single point with band energies, 3 runs (44 atoms, 30 k-points): from 12 s (bands at 28 k-points) to 37 s (bands at 65 k-points) on 16 vCPUs (AMD EPYC), summing to 62 s.", "Together these used 47 vCPU-minutes."]}}